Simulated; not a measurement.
{"formula": "Sr2MgIn3", "space_group": "Fmmm", "property": "electric field gradients and quadrupole couplings", "method": {"name": "r²SCAN", "program": "dft", "known_error": "In our tests on 74 crystals, 83 quadrupole couplings of various elements lay typically 10% from the measured ones, and within 25% four times in five, though small ones can be far off."}, "notes": ["The gradients are for atoms at rest. Vzz is the tensor's principal value of largest size. A coupling is the size of eQVzz/h, for the isotope's tabulated quadrupole moment Q (Stone, IAEA, INDC(NDS)-0833, 2021). A site's number counts its element's sites in the structure's order.", "Spin–orbit coupling is left out, which can move the gradients at and beside In. In our tests it moved some heavy elements' by next to nothing, and Bi's in Bi₂Se₃ by over half."], "caution": "Some of these results are doubtful; see the notes after them.", "structure": {"cell": {"a": 8.151, "b": 10.146, "c": 17.58}, "sites": [["Sr", "8f", 0.25, 0.25, 0.25], ["Sr", "8g", 0.2493, 0, 0], ["Mg", "8i", 0, 0, 0.1674], ["In", "8i", 0, 0, 0.3324], ["In", "16m", 0, 0.2505, 0.0839]], "relaxed_in": "r²SCAN", "starting_structure": "a calculated one from the Alexandria database"}, "values": {"sites": {"Sr1": {"Vzz_1e21_V_per_m2": 0.98, "asymmetry": 0.21, "isotope": "87Sr", "quadrupole_coupling_size_MHz": 7.23, "highest_NQR_line_MHz": 1.2}, "Sr2": {"Vzz_1e21_V_per_m2": 0.97, "asymmetry": 0.78, "isotope": "87Sr", "quadrupole_coupling_size_MHz": 7.12, "highest_NQR_line_MHz": 1.13}, "Mg": {"Vzz_1e21_V_per_m2": 2.42, "asymmetry": 0.04, "isotope": "25Mg", "quadrupole_coupling_size_MHz": 11.6, "highest_NQR_line_MHz": 3.49}, "In1": {"Vzz_1e21_V_per_m2": 8.98, "asymmetry": 0.67, "Vzz_axis": "along a", "isotope": "115In", "quadrupole_coupling_size_MHz": 168, "highest_NQR_line_MHz": 26.9}, "In2": {"Vzz_1e21_V_per_m2": 14.8, "asymmetry": 0.43, "Vzz_axis": "along a", "isotope": "115In", "quadrupole_coupling_size_MHz": 277, "highest_NQR_line_MHz": 45.5}}}, "ground_state": {"method": "r²SCAN", "program": "dft", "energy_above_hull_meV_per_atom": 39, "magnetic_order": "none"}, "notes_on_the_results": {"notes": ["By Löwdin's projections, In1's p orbital along the axis of Vzz holds 0.86 electrons, and the two across it 0.85 each on average; In2's p orbital along the axis of Vzz holds 0.67 electrons, and the two across it 0.85 each on average. These counts move charge from anions to cations, so they compare only between sites with like neighbours, and to about 0.03 electron. In our tests an imbalance of under 0.2 electron followed the gradient poorly.", "At Sr1, Sr2 and Mg, a coarser mesh of k-points may change the gradient by up to a quarter, or by 0.04 × 10²¹ V/m² where it is small.", "The remaining notes are on the crystal's structure and ground state.", "Another structure of this formula, one built by analogy with a form of Sr₂AgIn₃, in space group Cm, lies 31 meV per atom below the crystal."]}, "run_times": {"this_property": ["r²SCAN single point with electric field gradients, 2 runs (12 atoms): 14 s (252 k-points) and 22 s (512 k-points) on 16 vCPUs (Intel Xeon).", "r²SCAN single point (12 atoms, 252 k-points): 24 s on 16 vCPUs (Intel Xeon).", "Together these used 16 vCPU-minutes."]}}